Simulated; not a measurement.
{"formula": "Ba7CuAu4", "space_group": "Cm", "property": "electric field gradients and quadrupole couplings", "method": {"name": "r²SCAN", "program": "dft", "known_error": "These runs use's own PAW data, which differ from the ground state's."}, "notes": ["The gradients are for atoms at rest. Vzz is the tensor's principal value of largest size. A coupling is the size of eQVzz/h, for the isotope's tabulated quadrupole moment Q (Stone, IAEA, INDC(NDS)-0833, 2021). A site's number counts its element's sites in the structure's order.", "Spin–orbit coupling is left out, which can move the gradients at and beside Au. In our tests it moved some heavy elements' by next to nothing, and Bi's in Bi₂Se₃ by over half."], "caution": "Some of these results are doubtful; see the notes after them.", "structure": {"cell": {"a": 15.513, "b": 4.582, "c": 14.067, "beta": 104.02}, "sites": [["Ba", "2a", 0, 0, 0], ["Ba", "2a", 0.0805, 0, 0.5662], ["Ba", "2a", 0.3009, 0, 0.4254], ["Ba", "2a", 0.3861, 0, 0.7338], ["Ba", "2a", 0.5418, 0, 0.2816], ["Ba", "2a", 0.6941, 0, 0.8329], ["Ba", "2a", 0.779, 0, 0.1405], ["Cu", "2a", 0.1571, 0, 0.2073], ["Au", "2a", 0.0401, 0, 0.7832], ["Au", "2a", 0.3386, 0, 0.9687], ["Au", "2a", 0.7419, 0, 0.5981], ["Au", "2a", 0.9241, 0, 0.3571]], "relaxed_in": "r²SCAN", "starting_structure": "a calculated one from the Alexandria database"}, "values": {"sites": {"Ba1": {"Vzz_1e21_V_per_m2": -3.4, "asymmetry": 0.41, "isotope": "137Ba", "quadrupole_coupling_size_MHz": 19.4, "highest_NQR_line_MHz": 9.98}, "Ba2": {"Vzz_1e21_V_per_m2": -3.71, "asymmetry": 0.39, "isotope": "137Ba", "quadrupole_coupling_size_MHz": 21.2, "highest_NQR_line_MHz": 10.9}, "Ba3": {"Vzz_1e21_V_per_m2": 2.39, "asymmetry": 0.06, "isotope": "137Ba", "quadrupole_coupling_size_MHz": 13.6, "highest_NQR_line_MHz": 6.82}, "Ba4": {"Vzz_1e21_V_per_m2": 4.83, "asymmetry": 0.27, "isotope": "137Ba", "quadrupole_coupling_size_MHz": 27.6, "highest_NQR_line_MHz": 13.9}, "Ba5": {"Vzz_1e21_V_per_m2": 6.61, "asymmetry": 0.09, "isotope": "137Ba", "quadrupole_coupling_size_MHz": 37.7, "highest_NQR_line_MHz": 18.9}, "Ba6": {"Vzz_1e21_V_per_m2": 5.04, "asymmetry": 0.25, "isotope": "137Ba", "quadrupole_coupling_size_MHz": 28.7, "highest_NQR_line_MHz": 14.5}, "Ba7": {"Vzz_1e21_V_per_m2": 1.15, "asymmetry": 0.01, "isotope": "137Ba", "quadrupole_coupling_size_MHz": 6.57, "highest_NQR_line_MHz": 3.29}, "Cu": {"Vzz_1e21_V_per_m2": -1.79, "asymmetry": 0.15, "isotope": "63Cu", "quadrupole_coupling_size_MHz": 9.53, "highest_NQR_line_MHz": 4.78}, "Au1": {"Vzz_1e21_V_per_m2": 3.43, "asymmetry": 0.93, "Vzz_axis": "at 48° to its shortest bond (to Ba)", "isotope": "197Au", "quadrupole_coupling_size_MHz": 45.4, "highest_NQR_line_MHz": 25.7}, "Au2": {"Vzz_1e21_V_per_m2": -10.1, "asymmetry": 0.44, "Vzz_axis": "at 87° to its shortest bond (to Ba)", "isotope": "197Au", "quadrupole_coupling_size_MHz": 134, "highest_NQR_line_MHz": 68.9}, "Au3": {"Vzz_1e21_V_per_m2": -10.3, "asymmetry": 0.39, "Vzz_axis": "at 87° to its shortest bond (to Ba)", "isotope": "197Au", "quadrupole_coupling_size_MHz": 136, "highest_NQR_line_MHz": 69.5}, "Au4": {"Vzz_1e21_V_per_m2": -7.69, "asymmetry": 0.26, "Vzz_axis": "towards a neighbouring Ba", "isotope": "197Au", "quadrupole_coupling_size_MHz": 102, "highest_NQR_line_MHz": 51.4}}}, "ground_state": {"method": "r²SCAN", "program": "dft", "energy_above_hull_meV_per_atom": 46, "magnetic_order": "none"}, "notes_on_the_results": {"notes": ["By Löwdin's projections in the DFT code, Au2's d orbitals hold 9.73 electrons, and dxy + dx²−y² − (dxz + dyz)/2 − dz² is −0.01, with z along the axis of Vzz; Au3's d orbitals hold 9.73 electrons, and dxy + dx²−y² − (dxz + dyz)/2 − dz² is −0.01, with z along the axis of Vzz; Au4's d orbitals hold 9.70 electrons, and dxy + dx²−y² − (dxz + dyz)/2 − dz² is 0.00, with z along the axis of Vzz. These counts move charge from anions to cations, so they compare only between sites with like neighbours, and to about 0.03 electron. A positive imbalance makes Vzz more positive, but uneven p orbitals, which aren't counted, often outweigh it.", "The gradient at Au1, Au2, Au3 and Au4 is less sure than the known error says. Those of linear gold(I) were 11 to 38% too small, and those of square-planar gold(III) up to 1.9 mm/s off, most of all where the measured one is near zero.", "At Ba1, Ba2, Ba3, Ba4, Ba5, Ba6, Ba7 and Cu, a coarser mesh of k-points may change the gradient by up to a quarter, or by 0.04 × 10²¹ V/m² where it is small.", "Where the asymmetry is near 1, Vzz's sign and axis say little."]}, "run_times": {"this_property": ["r²SCAN single point with electric field gradients (12 atoms, 432 k-points): 55 s on 16 vCPUs (Intel Xeon).", "r²SCAN single point with electric field gradients on a coarser k-mesh as a check (12 atoms, 225 k-points): 65 s on 4 vCPUs (Intel Xeon).", "r²SCAN single point (12 atoms, 225 k-points): 54 s on 16 vCPUs (AMD EPYC).", "Together these used 33 vCPU-minutes."]}}